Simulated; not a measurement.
{"formula": "Y8P3OSe4", "space_group": "R-3m", "property": "plasma frequency and Fermi velocity", "method": {"name": "r²SCAN", "program": "The DFT code and BoltzTraP2 26.3.1", "known_error": "In our tests on 28 metals, its plasma frequencies missed the measured ones by 13% in the median and were mostly too high, most of all in the magnets Fe and FeSn, at 1.7 and 2.6 times the measured."}, "notes": ["BoltzTraP2 interpolated the bands from 9224 irreducible k-points. The sums over the Fermi surface are at 300 K, without spin–orbit coupling. The plasma frequency is Drude's, unscreened. All electrons are taken to have one mean free path λ, which isn't calculated. Correlations that make electrons heavier are left out."], "structure": {"cell": {"a": 7.878, "c": 19.931}, "sites": [["Y", "6c", 0, 0, 0.2424], ["Y", "18h", 0.161, 0.839, 0.5728], ["P", "9d", 0.5, 0, 0.5], ["O", "3b", 0, 0, 0.5], ["Se", "3a", 0, 0, 0], ["Se", "9e", 0.5, 0, 0]], "relaxed_in": "r²SCAN", "starting_structure": "a calculated one from the Alexandria database"}, "values": {"plasma_frequency_eV": 3.23, "rms_fermi_velocity_1e5_m_per_s": 5.07, "resistivity_times_mean_free_path_1e-16_ohm_m2": 26.0, "lowest_plasma_frequency_eV": 2.57, "highest_plasma_frequency_eV": 3.52, "resistivity_times_mean_free_path_along_best_axis_1e-16_ohm_m2": 22.4, "resistivity_times_mean_free_path_along_worst_axis_1e-16_ohm_m2": 37.9}, "ground_state": {"method": "r²SCAN", "program": "dft", "energy_above_hull_meV_per_atom": 101, "magnetic_order": "none"}, "notes_on_the_results": {"notes": ["The plasma frequency is 3.52 eV in the ab plane and 2.57 along c, with a root mean square of 3.23. On their own k-mesh, these sums have 0.35 states per eV and atom at the Fermi level.", "The resistivity times λ is 22.4 × 10⁻¹⁶ Ω m² in the ab plane and 37.9 along c, with a harmonic mean of 26.0."]}, "run_times": {"this_property": ["r²SCAN single point with band energies, 21 runs (16 atoms, 5×5×5 k-mesh): from 9 s (bands at 80 k-points) to 3.5 min (bands at 1,318 k-points) on 16 vCPUs, summing to 26 min.", "BoltzTraP2, band interpolation and Boltzmann transport, 5 runs (16 atoms, 6 bands): from 3 s (189 irreducible k-points) to 10 s (1,156 irreducible k-points) on 4 vCPUs (AMD EPYC), summing to 27 s.", "BoltzTraP2, band interpolation and Boltzmann transport, 2 runs (16 atoms, 6 bands): 40 s (3,281 irreducible k-points) and 5.7 min (9,224 irreducible k-points) on 32 vCPUs (AMD EPYC).", "Together these used 10 vCPU-hours."]}}